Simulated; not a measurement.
{"formula": "CuN3", "space_group": "I4_1/a", "property": "permittivity and refractive index", "units": {}, "notes": ["The starting structure is a measured one from the Crystallography Open Database, with 16 atoms in the primitive cell.", "A method without structure_from relaxed the crystal itself. Its time sums all of its runs on this crystal, with any search of magnetic orders. A method with structure_from starts from that ground state, whose runs its time leaves out, and so does one with relaxed_again_from, which then relaxes the crystal by its own method. Runs on elements and free atoms, which many crystals share, are mostly left out too. Machines differ, so like runs' times can differ severalfold. K-points are counted before symmetry."], "notes_on_several_methods": [{"methods": ["B3LYP", "HSE06 in our DFT code, on the structure from HSE06", "HSE06+D3", "HSEsol", "PBE0", "r²SCAN0", "r²SCANh"], "note": "The force constants come from a coarser k-mesh than usual, and are corrected by the change that r²SCAN shows between the two."}], "caution": "Some of these results are doubtful; see the notes after them.", "calculated": {"the local density approximation": [{"method": "LDA", "program": "our DFT code", "structure_from": "LDA", "calculation": "the dielectric response", "qualified_as": {"refractive index": "of the electrons alone, at long wavelengths", "birefringence": "of the electrons alone, at long wavelengths; in size"}, "caution": "Some of these results are doubtful; see the notes after them.", "values": {"electronic permittivity": 8.85, "refractive index": 2.98, "birefringence": 1.05}, "details": {"electronic permittivity": "a mean over directions, with 6.69 along a and 13.2 along c of the calculated I4_1/amd cell", "refractive index": "a mean over directions, with 2.59 along a and 3.63 along c of the calculated I4_1/amd cell"}, "vCPU_hours": 1.4, "longest_run": "Our DFT code, LDA DFPT Γ-point phonons, permittivity and Born charges with their ground state (16 atoms, 256 k-points, 768-point k-mesh for the field's response in a reduced basis): 5.4 min on 16 vCPUs (AMD EPYC)", "notes_on_the_results": {"notes": ["In LDA, whose gaps are usually too narrow, the least direct gap is only 0.71 eV, so the index and the figures that follow from it may be too large.", "A vibration at Γ is imaginary, at 164i cm⁻¹, so in LDA the crystal would distort, unless zero-point motion or heat holds it.", "Other imaginary ones lie at 112i, 100i and 69i cm⁻¹."]}}], "GGAs": [{"method": "BLYP", "program": "our DFT code", "structure_from": "BLYP", "calculation": "the dielectric response", "qualified_as": {"refractive index": "of the electrons alone, at long wavelengths", "birefringence": "of the electrons alone, at long wavelengths; in size"}, "caution": "Some of these results are doubtful; see the notes after them.", "values": {"electronic permittivity": 1.75, "refractive index": 1.32, "birefringence": 0.529}, "details": {"electronic permittivity": "a mean over directions, with 1.26 along a and 2.73 along c of the calculated I4_1/amd cell", "refractive index": "a mean over directions, with 1.12 along a and 1.65 along c of the calculated I4_1/amd cell"}, "vCPU_hours": 3.0, "longest_run": "Our DFT code, BLYP DFPT Γ-point phonons, permittivity and Born charges with their ground state (16 atoms, 24 k-points, 24-point k-mesh for the field's response in a reduced basis): 11 min on 16 vCPUs (AMD EPYC)", "notes_on_the_results": {"notes": ["The static permittivity is too unsure to count as a result. A polar vibration, at 1i cm⁻¹, is too near zero to tell whether the crystal would distort, since for such a vibration a real frequency under 25 cm⁻¹ can't be told from an imaginary one.", "Other imaginary ones lie at 2i, 2i and 1i cm⁻¹."]}}, {"method": "PBE", "program": "our DFT code", "structure_from": "PBE", "calculation": "the dielectric response", "qualified_as": {"refractive index": "of the electrons alone, at long wavelengths", "birefringence": "of the electrons alone, at long wavelengths; in size"}, "caution": "Some of these results are doubtful; see the notes after them.", "values": {"electronic permittivity": 3.69, "refractive index": 1.92, "birefringence": 1.09}, "details": {"electronic permittivity": "a mean over directions, with 2.21 along a and 6.64 along c of the calculated I4_1/amd cell", "refractive index": "a mean over directions, with 1.49 along a and 2.58 along c of the calculated I4_1/amd cell"}, "vCPU_hours": 1.2, "longest_run": "Our DFT code, PBE DFPT Γ-point phonons with their ground state (16 atoms, 180 k-points): 2.8 min on 16 vCPUs (AMD EPYC)", "notes_on_the_results": {"notes": ["A vibration at Γ is imaginary, at 38i cm⁻¹, so in PBE the crystal would distort, unless zero-point motion or heat holds it."]}}, {"method": "PBEsol", "program": "our DFT code", "structure_from": "PBEsol", "calculation": "the dielectric response", "qualified_as": {"refractive index": "of the electrons alone, at long wavelengths", "birefringence": "of the electrons alone, at long wavelengths; in size"}, "caution": "Some of these results are doubtful; see the notes after them.", "values": {"electronic permittivity": 5.48, "refractive index": 2.34, "birefringence": 1.12}, "details": {"electronic permittivity": "a mean over directions, with 3.64 along a and 9.15 along c of the calculated I4_1/amd cell", "refractive index": "a mean over directions, with 1.91 along a and 3.02 along c of the calculated I4_1/amd cell"}, "vCPU_hours": 1.3, "longest_run": "Our DFT code, PBEsol DFPT Γ-point phonons, permittivity and Born charges with their ground state (16 atoms, 108 k-points, 576-point k-mesh for the field's response in a reduced basis): 4.7 min on 16 vCPUs (Intel Xeon)", "notes_on_the_results": {"notes": ["In PBEsol, whose gaps are usually too narrow, the least direct gap is only 1.33 eV, so the index and the figures that follow from it may be too large.", "A vibration at Γ is imaginary, at 106i cm⁻¹, so in PBEsol the crystal would distort, unless zero-point motion or heat holds it.", "Other imaginary ones lie at 85i and 79i cm⁻¹."]}}, {"method": "PBEsol", "program": "our DFT code", "structure_from": "r²SCAN", "calculation": "the electrons' response", "qualified_as": {"electronic permittivity": "on the structure from r²SCAN", "refractive index": "on the structure from r²SCAN, of the electrons alone, at long wavelengths", "birefringence": "on the structure from r²SCAN, of the electrons alone, at long wavelengths; in size"}, "values": {"electronic permittivity": 5.99, "refractive index": 2.45, "birefringence": 1.01}, "details": {"electronic permittivity": "a mean over directions, with 4.26 along a and 9.44 along c of the calculated I4_1/amd cell", "refractive index": "a mean over directions, with 2.06 along a and 3.07 along c of the calculated I4_1/amd cell"}, "vCPU_hours": 0.21, "longest_run": "Our DFT code, PBEsol DFPT permittivity and Born charges with their ground state (16 atoms, 108 k-points, 576-point k-mesh for the field's response in a reduced basis): 45 s on 16 vCPUs (AMD EPYC)"}, {"method": "revPBE", "program": "our DFT code", "structure_from": "revPBE", "calculation": "the dielectric response", "qualified_as": {"refractive index": "of the electrons alone, at long wavelengths", "birefringence": "of the electrons alone, at long wavelengths; in size"}, "caution": "Some of these results are doubtful; see the notes after them.", "values": {"electronic permittivity": 2.42, "refractive index": 1.55, "birefringence": 0.786}, "details": {"electronic permittivity": "a mean over directions, with 1.56 along a and 4.13 along c of the calculated I4_1/amd cell", "refractive index": "a mean over directions, with 1.25 along a and 2.03 along c of the calculated I4_1/amd cell"}, "vCPU_hours": 1.3, "longest_run": "Our DFT code, revPBE DFPT Γ-point phonons, permittivity and Born charges with their ground state (16 atoms, 45 k-points, 96-point k-mesh for the field's response in a reduced basis): 4.7 min on 16 vCPUs (AMD EPYC)", "notes_on_the_results": {"notes": ["The static permittivity is too unsure to count as a result. A polar vibration, at 3 cm⁻¹, is too near zero to tell whether the crystal would distort, since for such a vibration a real frequency under 25 cm⁻¹ can't be told from an imaginary one.", "Other imaginary ones lie at 2i cm⁻¹."]}}, {"method": "RPBE", "program": "our DFT code", "structure_from": "RPBE", "calculation": "the dielectric response", "qualified_as": {"refractive index": "of the electrons alone, at long wavelengths", "birefringence": "of the electrons alone, at long wavelengths; in size"}, "caution": "Some of these results are doubtful; see the notes after them.", "values": {"static permittivity": 3.18, "electronic permittivity": 2.56, "refractive index": 1.6, "birefringence": 0.818}, "details": {"static permittivity": "a mean over directions, with 1.9 along a and 5.74 along c of the calculated I4_1/amd cell", "electronic permittivity": "a mean over directions, with 1.64 along a and 4.41 along c of the calculated I4_1/amd cell", "refractive index": "a mean over directions, with 1.28 along a and 2.1 along c of the calculated I4_1/amd cell"}, "vCPU_hours": 1.7, "longest_run": "Our DFT code, RPBE DFPT Γ-point phonons, permittivity and Born charges with their ground state (16 atoms, 45 k-points, 96-point k-mesh for the field's response in a reduced basis): 6.3 min on 16 vCPUs (Intel Xeon)", "notes_on_the_results": {"notes": ["No mean frequency of the polar vibrations is given, since the lowest vibration came out imaginary.", "Other imaginary ones lie at 2i cm⁻¹.", "The lowest frequency is too near zero to tell whether the crystal would distort, since for such a vibration a real one under 34 cm⁻¹ can't be told from an imaginary one."]}}], "GGAs with dispersion forces": [{"method": "PBE+D3", "program": "our DFT code", "structure_from": "PBE+D3", "calculation": "the dielectric response", "qualified_as": {"refractive index": "of the electrons alone, at long wavelengths", "birefringence": "of the electrons alone, at long wavelengths; in size"}, "caution": "Some of these results are doubtful; see the notes after them.", "values": {"electronic permittivity": 5.76, "refractive index": 2.4, "birefringence": 1.03}, "details": {"electronic permittivity": "a mean over directions, with 4.03 along a and 9.23 along c of the calculated I4_1/amd cell", "refractive index": "a mean over directions, with 2.01 along a and 3.04 along c of the calculated I4_1/amd cell"}, "vCPU_hours": 0.59, "longest_run": "Our DFT code, PBE+D3 DFPT Γ-point phonons, permittivity and Born charges with their ground state (16 atoms, 108 k-points, 576-point k-mesh for the field's response in a reduced basis): 2.2 min on 16 vCPUs (AMD EPYC)", "notes_on_the_results": {"notes": ["In PBE+D3, whose gaps are usually too narrow, the least direct gap is only 1.23 eV, so the index and the figures that follow from it may be too large.", "A vibration at Γ is imaginary, at 116i cm⁻¹, so in PBE+D3 the crystal would distort, unless zero-point motion or heat holds it.", "Other imaginary ones lie at 89i and 69i cm⁻¹."]}}, {"method": "revPBE+D3", "program": "our DFT code", "structure_from": "revPBE+D3", "calculation": "the dielectric response", "qualified_as": {"refractive index": "of the electrons alone, at long wavelengths", "birefringence": "of the electrons alone, at long wavelengths; in size"}, "caution": "Some of these results are doubtful; see the notes after them.", "values": {"electronic permittivity": 6.33, "refractive index": 2.52, "birefringence": 1.02}, "details": {"electronic permittivity": "a mean over directions, with 4.54 along a and 9.92 along c of the calculated I4_1/amd cell", "refractive index": "a mean over directions, with 2.13 along a and 3.15 along c of the calculated I4_1/amd cell"}, "vCPU_hours": 0.56, "longest_run": "Our DFT code, revPBE+D3 DFPT Γ-point phonons, permittivity and Born charges with their ground state (16 atoms, 108 k-points, 576-point k-mesh for the field's response in a reduced basis): 2.1 min on 16 vCPUs (AMD EPYC)", "notes_on_the_results": {"notes": ["In revPBE+D3, whose gaps are usually too narrow, the least direct gap is only 1.12 eV, so the index and the figures that follow from it may be too large.", "A vibration at Γ is imaginary, at 124i cm⁻¹, so in revPBE+D3 the crystal would distort, unless zero-point motion or heat holds it.", "Other imaginary ones lie at 92i, 63i and 39i cm⁻¹, among others."]}}], "meta-GGAs": [{"method": "r²SCAN", "program": "our DFT code", "structure_from": "r²SCAN", "calculation": "the dielectric response", "qualified_as": {"refractive index": "of the electrons alone, at long wavelengths", "birefringence": "of the electrons alone, at long wavelengths; in size"}, "caution": "Some of these results are doubtful; see the notes after them.", "values": {"electronic permittivity": 5.46, "refractive index": 2.34, "birefringence": 0.971}, "details": {"electronic permittivity": "a mean over directions, with 3.87 along a and 8.63 along c of the calculated I4_1/amd cell", "refractive index": "a mean over directions, with 1.97 along a and 2.94 along c of the calculated I4_1/amd cell"}, "vCPU_hours": 3.1, "longest_run": "Our DFT code, r²SCAN DFPT Γ-point phonons, permittivity and Born charges with their ground state (16 atoms, 108 k-points, 576-point k-mesh for the field's response in a reduced basis): 12 min on 16 vCPUs (Intel Xeon)", "notes_on_the_results": {"notes": ["In r²SCAN, whose gaps are usually too narrow, the least direct gap is only 1.38 eV, so the index and the figures that follow from it may be too large.", "A vibration at Γ is imaginary, at 119i cm⁻¹, so in r²SCAN the crystal would distort, unless zero-point motion or heat holds it.", "Other imaginary ones lie at 92i and 73i cm⁻¹."]}}, {"method": "r²SCAN", "program": "VASP 6.6.1", "structure_from": "r²SCAN", "calculation": "the dielectric response", "qualified_as": {"refractive index": "of the electrons alone, at long wavelengths", "birefringence": "of the electrons alone, at long wavelengths; in size"}, "notes": ["VASP calculated the response to a field from finite fields, and the vibrations at Γ from displacements in r²SCAN, for the crystal as our DFT code relaxed it."], "caution": "Some of these results are doubtful; see the notes after them.", "values": {"electronic permittivity": 5.41, "refractive index": 2.33, "birefringence": 0.964}, "details": {"electronic permittivity": "a mean over directions, with 3.84 along a and 8.55 along c of the calculated I4_1/amd cell", "refractive index": "a mean over directions, with 1.96 along a and 2.92 along c of the calculated I4_1/amd cell"}, "notes_on_the_results": {"notes": ["A vibration at Γ is imaginary, at 119i cm⁻¹, so in r²SCAN the crystal would distort, unless zero-point motion or heat holds it.", "Other imaginary ones lie at 91i and 72i cm⁻¹."]}}, {"method": "r²SCAN", "program": "our DFT code", "structure_from": "r²SCAN+rVV10", "calculation": "the dielectric response", "qualified_as": {"refractive index": "of the electrons alone, at long wavelengths", "birefringence": "of the electrons alone, at long wavelengths; in size"}, "caution": "Some of these results are doubtful; see the notes after them.", "values": {"electronic permittivity": 6.77, "refractive index": 2.6, "birefringence": 0.988}, "details": {"electronic permittivity": "a mean over directions, with 4.97 along a and 10.4 along c of the calculated I4_1/amd cell", "refractive index": "a mean over directions, with 2.23 along a and 3.22 along c of the calculated I4_1/amd cell"}, "vCPU_hours": 3.3, "longest_run": "Our DFT code, r²SCAN+rVV10 finite-difference Γ-point phonons with their ground state (16 atoms, 160 k-points): 8.7 min on 16 vCPUs (AMD EPYC)", "notes_on_the_results": {"notes": ["In r²SCAN, whose gaps are usually too narrow, the least direct gap is only 1.08 eV, so the index and the figures that follow from it may be too large.", "A vibration at Γ is imaginary, at 138i cm⁻¹, so in r²SCAN+rVV10 the crystal would distort, unless zero-point motion or heat holds it.", "Other imaginary ones lie at 95i, 70i and 64i cm⁻¹."]}}, {"method": "r²SCAN", "program": "our DFT code", "structure_from": "r²SCAN+D4", "calculation": "the dielectric response", "qualified_as": {"refractive index": "of the electrons alone, at long wavelengths", "birefringence": "of the electrons alone, at long wavelengths; in size"}, "caution": "Some of these results are doubtful; see the notes after them.", "values": {"electronic permittivity": 6.31, "refractive index": 2.51, "birefringence": 0.975}, "details": {"electronic permittivity": "a mean over directions, with 4.6 along a and 9.73 along c of the calculated I4_1/amd cell", "refractive index": "a mean over directions, with 2.14 along a and 3.12 along c of the calculated I4_1/amd cell"}, "vCPU_hours": 1.4, "longest_run": "Our DFT code, r²SCAN DFPT permittivity and Born charges with their ground state (16 atoms, 160 k-points, 768-point k-mesh for the field's response in a reduced basis): 3.0 min on 16 vCPUs (AMD EPYC)", "notes_on_the_results": {"notes": ["In r²SCAN, whose gaps are usually too narrow, the least direct gap is only 1.17 eV, so the index and the figures that follow from it may be too large.", "A vibration at Γ is imaginary, at 134i cm⁻¹, so in r²SCAN+D4 the crystal would distort, unless zero-point motion or heat holds it.", "Other imaginary ones lie at 96i, 68i and 49i cm⁻¹."]}}, {"method": "r²SCAN with independent particles and r²SCAN's gap", "program": "our DFT code", "structure_from": "r²SCAN", "calculation": "an absorption spectrum", "qualified_as": {"electronic permittivity": "a mean over directions", "refractive index": "at long wavelengths; a mean over directions", "birefringence": "at long wavelengths; in size"}, "values": {"electronic permittivity": 6.47, "refractive index": 2.54, "birefringence": 1.24}, "vCPU_hours": 0.13, "longest_run": "Our DFT code, r²SCAN single point with independent-particle optics (16 atoms, 96 k-points, 46 empty bands): 1.8 min on 4 vCPUs (AMD EPYC)"}, {"method": "r²SCAN+D3", "program": "our DFT code", "structure_from": "r²SCAN+D3", "calculation": "the dielectric response", "qualified_as": {"refractive index": "of the electrons alone, at long wavelengths", "birefringence": "of the electrons alone, at long wavelengths; in size"}, "caution": "Some of these results are doubtful; see the notes after them.", "values": {"electronic permittivity": 6.25, "refractive index": 2.5, "birefringence": 0.974}, "details": {"electronic permittivity": "a mean over directions, with 4.55 along a and 9.66 along c of the calculated I4_1/amd cell", "refractive index": "a mean over directions, with 2.13 along a and 3.11 along c of the calculated I4_1/amd cell"}, "vCPU_hours": 2.8, "longest_run": "Our DFT code, r²SCAN+D3 DFPT Γ-point phonons, permittivity and Born charges with their ground state (16 atoms, 160 k-points, 768-point k-mesh for the field's response in a reduced basis): 10 min on 16 vCPUs (AMD EPYC)", "notes_on_the_results": {"notes": ["In r²SCAN+D3, whose gaps are usually too narrow, the least direct gap is only 1.19 eV, so the index and the figures that follow from it may be too large.", "A vibration at Γ is imaginary, at 135i cm⁻¹, so in r²SCAN+D3 the crystal would distort, unless zero-point motion or heat holds it.", "Other imaginary ones lie at 99i, 72i and 52i cm⁻¹."]}}], "hybrid functionals": [{"method": "B3LYP", "program": "our DFT code", "structure_from": "B3LYP", "calculation": "the dielectric response", "qualified_as": {"refractive index": "of the electrons alone, at long wavelengths", "birefringence": "of the electrons alone, at long wavelengths; in size"}, "caution": "Some of these results are doubtful; see the notes after them.", "values": {"static permittivity": 3.28, "electronic permittivity": 2.55, "refractive index": 1.6, "birefringence": 0.707}, "details": {"static permittivity": "a mean over directions, with 2.23 along a and 5.39 along c of the calculated I4_1/amd cell", "electronic permittivity": "a mean over directions, with 1.76 along a and 4.13 along c of the calculated I4_1/amd cell", "refractive index": "a mean over directions, with 1.32 along a and 2.03 along c of the calculated I4_1/amd cell"}, "vCPU_hours": 11, "longest_run": "Our DFT code, B3LYP DFPT Γ-point phonons with their ground state (16 atoms, 3×3×3 k-mesh): 12 min on 32 vCPUs (AMD EPYC)", "notes_on_the_results": {"notes": ["No mean frequency of the polar vibrations is given, since the lowest vibration came out imaginary.", "The lowest frequency is too near zero to tell whether the crystal would distort, since for such a vibration a real one under 34 cm⁻¹ can't be told from an imaginary one."]}}, {"method": "HSE06", "program": "our DFT code", "structure_from": "HSE06", "calculation": "the dielectric response", "qualified_as": {"refractive index": "of the electrons alone, at long wavelengths", "birefringence": "of the electrons alone, at long wavelengths; in size"}, "caution": "Some of these results are doubtful; see the notes after them.", "values": {"electronic permittivity": 3.03, "refractive index": 1.74, "birefringence": 0.756}, "details": {"electronic permittivity": "a mean over directions, with 2.11 along a and 4.88 along c of the calculated I4_1/amd cell", "refractive index": "a mean over directions, with 1.45 along a and 2.21 along c of the calculated I4_1/amd cell"}, "vCPU_hours": 12, "longest_run": "Our DFT code, HSE06 DFPT permittivity and Born charges with their ground state (16 atoms, 3×3×3 k-mesh, 4×4×4 k-mesh for the field's response in a reduced basis, 2×2×2 k-mesh for the exact exchange in that response): 12 min on 32 vCPUs (AMD EPYC)", "notes_on_the_results": {"notes": ["The static permittivity is too unsure to count as a result. A polar vibration, at 11 cm⁻¹, is too near zero to tell whether the crystal would distort, since for such a vibration a real frequency under 24 cm⁻¹ can't be told from an imaginary one.", "Other imaginary ones lie at 4i cm⁻¹."]}}, {"method": "HSE06", "program": "our DFT code", "structure_from": "r²SCAN", "calculation": "the electrons' response", "qualified_as": {"electronic permittivity": "on the structure from r²SCAN", "refractive index": "on the structure from r²SCAN, of the electrons alone, at long wavelengths", "birefringence": "on the structure from r²SCAN, of the electrons alone, at long wavelengths; in size"}, "values": {"electronic permittivity": 4.45, "refractive index": 2.11, "birefringence": 0.795}, "details": {"electronic permittivity": "a mean over directions, with 3.28 along a and 6.79 along c of the calculated I4_1/amd cell", "refractive index": "a mean over directions, with 1.81 along a and 2.61 along c of the calculated I4_1/amd cell"}, "vCPU_hours": 2.5, "longest_run": "Our DFT code, HSE06 DFPT permittivity and Born charges with their ground state (16 atoms, 45 k-points): 4.8 min on 16 vCPUs (AMD EPYC)"}, {"method": "HSE06+D3", "program": "our DFT code", "structure_from": "HSE06+D3", "calculation": "the dielectric response", "qualified_as": {"refractive index": "of the electrons alone, at long wavelengths", "birefringence": "of the electrons alone, at long wavelengths; in size"}, "caution": "Some of these results are doubtful; see the notes after them.", "values": {"electronic permittivity": 4.05, "refractive index": 2.01, "birefringence": 0.774}, "details": {"electronic permittivity": "a mean over directions, with 2.96 along a and 6.23 along c of the calculated I4_1/amd cell", "refractive index": "a mean over directions, with 1.72 along a and 2.5 along c of the calculated I4_1/amd cell"}, "vCPU_hours": 7.0, "longest_run": "Our DFT code, HSE06 DFPT permittivity and Born charges with their ground state (16 atoms, 3×3×3 k-mesh, 6×6×6 k-mesh for the field's response in a reduced basis, 2×2×2 k-mesh for the exact exchange in that response): 14 min on 16 vCPUs (AMD EPYC)", "notes_on_the_results": {"notes": ["A vibration at Γ is imaginary, at 87i cm⁻¹, so in HSE06+D3 the crystal would distort, unless zero-point motion or heat holds it.", "Other imaginary ones lie at 62i and 59i cm⁻¹."]}}, {"method": "HSEsol", "program": "our DFT code", "structure_from": "HSEsol", "calculation": "the dielectric response", "qualified_as": {"refractive index": "of the electrons alone, at long wavelengths", "birefringence": "of the electrons alone, at long wavelengths; in size"}, "caution": "Some of these results are doubtful; see the notes after them.", "values": {"electronic permittivity": 3.8, "refractive index": 1.95, "birefringence": 0.887}, "details": {"electronic permittivity": "a mean over directions, with 2.59 along a and 6.23 along c of the calculated I4_1/amd cell", "refractive index": "a mean over directions, with 1.61 along a and 2.5 along c of the calculated I4_1/amd cell"}, "vCPU_hours": 10, "longest_run": "Our DFT code, HSEsol DFPT Γ-point phonons with their ground state (16 atoms, 3×3×3 k-mesh): 13 min on 16 vCPUs (AMD EPYC)", "notes_on_the_results": {"notes": ["The static permittivity is too unsure to count as a result. A polar vibration, at 10i cm⁻¹, is too near zero to tell whether the crystal would distort, since for such a vibration a real frequency under 20 cm⁻¹ can't be told from an imaginary one.", "Other imaginary ones lie at 10i cm⁻¹."]}}, {"method": "PBE0", "program": "our DFT code", "structure_from": "PBE0", "calculation": "the dielectric response", "qualified_as": {"refractive index": "of the electrons alone, at long wavelengths", "birefringence": "of the electrons alone, at long wavelengths; in size"}, "caution": "Some of these results are doubtful; see the notes after them.", "values": {"electronic permittivity": 3.08, "refractive index": 1.76, "birefringence": 0.782}, "details": {"electronic permittivity": "a mean over directions, with 2.12 along a and 5.01 along c of the calculated I4_1/amd cell", "refractive index": "a mean over directions, with 1.46 along a and 2.24 along c of the calculated I4_1/amd cell"}, "vCPU_hours": 8.9, "longest_run": "Our DFT code, PBE0 DFPT Γ-point phonons with their ground state (16 atoms, 3×3×3 k-mesh): 9.8 min on 32 vCPUs (Intel Xeon)", "notes_on_the_results": {"notes": ["The static permittivity is too unsure to count as a result. A polar vibration, at 11 cm⁻¹, is too near zero to tell whether the crystal would distort, since for such a vibration a real frequency under 24 cm⁻¹ can't be told from an imaginary one.", "Other imaginary ones lie at 5i cm⁻¹."]}}, {"method": "r²SCAN with independent particles and HSE06's gap", "program": "our DFT code", "structure_from": "r²SCAN", "calculation": "an absorption spectrum", "qualified_as": {"electronic permittivity": "a mean over directions"}, "values": {"electronic permittivity": 5.49}, "vCPU_hours": 0.39, "longest_run": "Our DFT code, r²SCAN single point with independent-particle optics (16 atoms, 96 k-points, 46 empty bands): 1.7 min on 4 vCPUs (AMD EPYC)", "time_is_shared_with": ["r²SCAN with independent particles and HSE06's gap, at 589 nm", "r²SCAN with independent particles and HSE06's gap, at long wavelengths"]}, {"method": "r²SCAN with independent particles and HSE06's gap, at 589 nm", "program": "our DFT code", "structure_from": "r²SCAN", "calculation": "an absorption spectrum", "qualified_as": {"refractive index": "a mean over directions", "birefringence": "in size"}, "values": {"refractive index": 2.56, "birefringence": 1.24}, "vCPU_hours": 0.39, "longest_run": "Our DFT code, r²SCAN single point with independent-particle optics (16 atoms, 96 k-points, 46 empty bands): 1.7 min on 4 vCPUs (AMD EPYC)", "time_is_shared_with": ["r²SCAN with independent particles and HSE06's gap", "r²SCAN with independent particles and HSE06's gap, at long wavelengths"]}, {"method": "r²SCAN with independent particles and HSE06's gap, at long wavelengths", "program": "our DFT code", "structure_from": "r²SCAN", "calculation": "an absorption spectrum", "qualified_as": {"refractive index": "a mean over directions", "birefringence": "in size"}, "values": {"refractive index": 2.34, "birefringence": 1.06}, "vCPU_hours": 0.39, "longest_run": "Our DFT code, r²SCAN single point with independent-particle optics (16 atoms, 96 k-points, 46 empty bands): 1.7 min on 4 vCPUs (AMD EPYC)", "time_is_shared_with": ["r²SCAN with independent particles and HSE06's gap", "r²SCAN with independent particles and HSE06's gap, at 589 nm"]}, {"method": "r²SCAN0", "program": "our DFT code", "structure_from": "r²SCAN0", "calculation": "the dielectric response", "qualified_as": {"refractive index": "of the electrons alone, at long wavelengths", "birefringence": "of the electrons alone, at long wavelengths; in size"}, "caution": "Some of these results are doubtful; see the notes after them.", "values": {"electronic permittivity": 3.8, "refractive index": 1.95, "birefringence": 0.775}, "details": {"electronic permittivity": "a mean over directions, with 2.74 along a and 5.91 along c of the calculated I4_1/amd cell", "refractive index": "a mean over directions, with 1.66 along a and 2.43 along c of the calculated I4_1/amd cell"}, "vCPU_hours": 6.2, "longest_run": "Our DFT code, r²SCAN0 DFPT Γ-point phonons with their ground state (16 atoms, 3×3×3 k-mesh): 9.2 min on 16 vCPUs (AMD EPYC)", "notes_on_the_results": {"notes": ["A vibration at Γ is imaginary, at 68i cm⁻¹, so in r²SCAN0 the crystal would distort, unless zero-point motion or heat holds it.", "Other imaginary ones lie at 50i and 41i cm⁻¹."]}}, {"method": "r²SCANh", "program": "our DFT code", "structure_from": "r²SCANh", "calculation": "the dielectric response", "qualified_as": {"refractive index": "of the electrons alone, at long wavelengths", "birefringence": "of the electrons alone, at long wavelengths; in size"}, "caution": "Some of these results are doubtful; see the notes after them.", "values": {"electronic permittivity": 4.46, "refractive index": 2.11, "birefringence": 0.876}, "details": {"electronic permittivity": "a mean over directions, with 3.17 along a and 7.05 along c of the calculated I4_1/amd cell", "refractive index": "a mean over directions, with 1.78 along a and 2.66 along c of the calculated I4_1/amd cell"}, "vCPU_hours": 6.7, "longest_run": "Our DFT code, r²SCANh DFPT Γ-point phonons with their ground state (16 atoms, 3×3×3 k-mesh): 7.9 min on 16 vCPUs (AMD EPYC)", "notes_on_the_results": {"notes": ["A vibration at Γ is imaginary, at 93i cm⁻¹, so in r²SCANh the crystal would distort, unless zero-point motion or heat holds it.", "Other imaginary ones lie at 69i and 63i cm⁻¹."]}}], "GW and the Bethe–Salpeter equation": [{"method": "r²SCAN with independent particles and G₀W₀'s gap", "program": "our DFT code", "structure_from": "r²SCAN", "calculation": "an absorption spectrum", "qualified_as": {"electronic permittivity": "a mean over directions"}, "values": {"electronic permittivity": 5.18}, "vCPU_hours": 5.0, "longest_run": "Our DFT code, r²SCAN single point with independent-particle optics (16 atoms, 96 k-points, 46 empty bands, k·p interpolation between the k-points): 11 min on 4 vCPUs (Intel Xeon)", "time_is_shared_with": ["r²SCAN with independent particles and G₀W₀'s gap, at 589 nm", "r²SCAN with independent particles and G₀W₀'s gap, at long wavelengths"], "notes_on_the_results": {"notes": ["The compact d levels of Cu converge very slowly with the basis in GW, so where they form a band edge, the gap rests on our DFT code's correction for that basis, and may be off by a few tenths of an eV."]}}, {"method": "r²SCAN with independent particles and G₀W₀'s gap, at 589 nm", "program": "our DFT code", "structure_from": "r²SCAN", "calculation": "an absorption spectrum", "qualified_as": {"refractive index": "a mean over directions", "birefringence": "in size"}, "notes": ["A shift to G₀W₀'s gap, with no excitons to draw the absorption back down, tends to make the index and its dispersion too low, most where the gap is wide."], "values": {"refractive index": 2.43, "birefringence": 1.14}, "vCPU_hours": 5.0, "longest_run": "Our DFT code, r²SCAN single point with independent-particle optics (16 atoms, 96 k-points, 46 empty bands, k·p interpolation between the k-points): 11 min on 4 vCPUs (Intel Xeon)", "time_is_shared_with": ["r²SCAN with independent particles and G₀W₀'s gap", "r²SCAN with independent particles and G₀W₀'s gap, at long wavelengths"], "notes_on_the_results": {"notes": ["The compact d levels of Cu converge very slowly with the basis in GW, so where they form a band edge, the gap rests on our DFT code's correction for that basis, and may be off by a few tenths of an eV."]}}, {"method": "r²SCAN with independent particles and G₀W₀'s gap, at long wavelengths", "program": "our DFT code", "structure_from": "r²SCAN", "calculation": "an absorption spectrum", "qualified_as": {"refractive index": "a mean over directions", "birefringence": "in size"}, "notes": ["A shift to G₀W₀'s gap, with no excitons to draw the absorption back down, tends to make the index and its dispersion too low, most where the gap is wide."], "values": {"refractive index": 2.28, "birefringence": 1.0}, "vCPU_hours": 5.0, "longest_run": "Our DFT code, r²SCAN single point with independent-particle optics (16 atoms, 96 k-points, 46 empty bands, k·p interpolation between the k-points): 11 min on 4 vCPUs (Intel Xeon)", "time_is_shared_with": ["r²SCAN with independent particles and G₀W₀'s gap", "r²SCAN with independent particles and G₀W₀'s gap, at 589 nm"], "notes_on_the_results": {"notes": ["The compact d levels of Cu converge very slowly with the basis in GW, so where they form a band edge, the gap rests on our DFT code's correction for that basis, and may be off by a few tenths of an eV."]}}]}, "notes_on_the_results": {"notes_on_several_methods": [{"methods": "all", "note": "Its relaxed structure has space group I4_1/amd."}, {"methods": ["LDA", "PBE", "PBEsol in our DFT code, on the structure from PBEsol", "PBE+D3", "revPBE+D3", "r²SCAN", "r²SCAN+D3", "HSE06+D3", "r²SCAN0", "r²SCANh"], "note": "The static permittivity is too unsure to count as a result."}, {"methods": ["B3LYP", "HSE06 in our DFT code, on the structure from r²SCAN", "PBE0", "r²SCAN0", "r²SCANh"], "note": "The field's k-mesh was a little too coarse. So the response is corrected by two thirds of the change that r²SCAN shows from that mesh to a converged one, since HSE06's electronic permittivity changed by about that share in our tests."}]}}